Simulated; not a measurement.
{"formula": "K2CuP", "space_group": "Cmcm", "property": "band gap", "method": {"name": "HSE06, without phonons or spin–orbit coupling, but for the values that name the coupling", "program": "dft", "known_error": "In our tests on 80 compounds of Cu or Ag, HSE06 missed the measured gap by 0.35 eV on average, and was usually too narrow."}, "notes": ["Coordinates of k are in the reciprocal axes of the conventional cell."], "structure": {"cell": {"a": 9.767, "b": 7.371, "c": 5.651}, "sites": [["K", "8g", 0.1684, 0.3571, 0.25], ["Cu", "4a", 0, 0, 0], ["P", "4c", 0, 0.7668, 0.25]], "relaxed_in": "r²SCAN+rVV10", "starting_structure": "a calculated one from the Materials Project"}, "values": {"band_gap_eV": 1.88, "gap_type": "indirect", "valence_top_at": "zone-boundary point k = (1, 0, 0)", "conduction_bottom_at": "Γ", "least_direct_gap_eV": 1.99, "least_direct_gap_at": "Γ", "band_gap_with_spin_orbit_eV": 1.88}, "ground_state": {"method": "r²SCAN+rVV10", "program": "dft", "energy_above_hull_meV_per_atom": 0, "band_gap_eV": 1.29, "magnetic_order": "none"}, "notes_on_the_results": {"notes": ["Spin–orbit coupling doesn't change the gap in r²SCAN on this structure, and so is taken not to change HSE06's."]}, "run_times": {"this_property": ["HSE06 single point with band energies (8 atoms, 105 k-points, bands at 4 k-points): 21 s on 16 vCPUs (AMD EPYC).", "r²SCAN single point, 2 runs (8 atoms): 8 s (48 k-points) and 11 s (192 k-points) on 4 vCPUs (AMD EPYC).", "r²SCAN single point with band energies, 2 runs (8 atoms, 48 k-points): 8 s (bands at 8 k-points) and 15 s (bands at 70 k-points) on 4 vCPUs (AMD EPYC).", "r²SCAN+SOC single point with band energies (8 atoms, 48 k-points, with a search for the band edges over many further k-points): 9 s on 16 vCPUs (AMD EPYC).", "Together these used 11 vCPU-minutes.", "Of these, the runs added for a study of the band edges with spin–orbit coupling (methods run: r²SCAN, r²SCAN+SOC) used 5.2 vCPU-minutes.", "A calculation may also rest on runs that weren't added for it."]}}